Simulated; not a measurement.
{"material": "amorphous Sn₅₂Si₂₆Zn₂₂ oxide", "nominal_atomic_percent": {"O": 64.03, "Si": 9.35, "Sn": 18.71, "Zn": 7.91}, "how_its_cells_were_made": "The learned potential PET-MAD-S 1.6 cooled 6 melts of about 102 atoms (starting temperature 3500 to 3800 K) at 77 to 84 K/ps, with its pressure corrected to DFT's, to 45% of their starting temperature, and then to 300 K in a few ps. VASP, in r²SCAN+rVV10 without spin, then relaxed each glass's atoms and volume at 0 K. Springs kept the hot anions from pairing. So fast a quench leaves more disorder than a real glass has, and the composition may really crystallise or unmix.", "cell": "Number 4 of 6. One cell's values scatter about the glass's.", "atoms_in_the_cell": {"O": 66, "Si": 10, "Sn": 19, "Zn": 8}, "structure": {"method": "A learned potential's quench, last relaxed in r²SCAN+rVV10 by our DFT code.", "cubic_cell_side_angstrom": 10.996, "positions_angstrom": {"O": [[7.4, 5.92, 2.76], [8.73, 4.99, 8.71], [9.4, 7.76, 5.87], [3.13, 4.06, 3.99], [5.7, 6.0, 0.24], [4.64, 9.45, 2.78], [10.22, 10.32, 6.29], [7.72, 10.34, 7.82], [8.18, 10.76, 4.38], [4.66, 10.5, 6.34], [10.34, 7.03, 2.35], [4.98, 0.53, 0.68], [10.26, 1.4, 1.21], [4.31, 7.83, 7.07], [3.15, 8.59, 4.93], [2.52, 5.99, 6.92], [4.17, 3.24, 7.8], [1.4, 6.44, 3.8], [2.62, 7.44, 9.18], [7.4, 1.72, 0.41], [3.64, 1.98, 5.32], [1.88, 3.53, 6.48], [5.56, 3.57, 2.44], [1.0, 10.34, 9.16], [10.9, 0.41, 3.56], [10.33, 7.03, 8.54], [8.42, 2.2, 3.21], [8.42, 4.46, 6.09], [5.84, 0.92, 4.04], [1.79, 8.33, 2.13], [8.94, 6.56, 0.07], [3.71, 3.95, 10.35], [0.16, 8.78, 4.22], [0.56, 8.28, 10.66], [10.63, 3.75, 10.5], [1.63, 3.32, 1.55], [5.05, 6.47, 3.88], [7.17, 6.63, 6.46], [9.68, 0.32, 9.9], [1.54, 1.78, 9.9], [3.09, 1.05, 2.71], [8.53, 2.17, 8.75], [6.76, 8.28, 1.2], [1.24, 5.69, 0.18], [1.12, 2.4, 4.35], [5.66, 0.94, 8.61], [3.86, 8.77, 0.24], [4.53, 5.74, 8.6], [8.2, 4.02, 0.4], [0.9, 8.37, 6.67], [6.28, 4.02, 9.12], [6.94, 7.17, 9.31], [6.37, 2.38, 6.38], [6.94, 10.35, 10.37], [0.23, 1.36, 7.59], [5.86, 8.69, 5.19], [7.24, 10.76, 1.94], [1.17, 4.72, 8.77], [9.05, 1.74, 6.19], [3.43, 6.25, 1.74], [0.05, 5.39, 6.38], [2.78, 0.68, 7.77], [9.63, 9.62, 1.43], [1.57, 10.91, 1.05], [5.51, 9.21, 8.77], [7.8, 8.41, 3.52]], "Si": [[2.46, 3.05, 5.05], [6.57, 0.37, 0.59], [4.37, 9.02, 5.89], [0.59, 7.69, 3.1], [1.44, 0.85, 8.58], [6.45, 10.57, 8.8], [1.31, 4.84, 7.17], [10.61, 8.84, 5.78], [3.48, 6.77, 7.99], [4.61, 4.15, 9.01]], "Sn": [[1.73, 3.64, 10.52], [0.0, 10.21, 10.98], [6.91, 6.91, 4.52], [7.63, 3.46, 7.57], [9.39, 0.48, 7.81], [4.46, 1.4, 7.06], [9.21, 2.32, 10.66], [9.16, 0.28, 2.61], [2.29, 7.41, 0.31], [5.75, 8.18, 10.57], [6.39, 9.99, 3.64], [5.36, 5.51, 2.15], [3.52, 10.5, 1.51], [8.57, 7.67, 1.76], [1.14, 1.56, 2.42], [9.27, 6.11, 6.96], [7.53, 1.63, 4.91], [10.51, 5.75, 10.04], [7.39, 5.43, 10.24]], "Zn": [[2.09, 4.94, 2.65], [0.86, 8.41, 8.59], [7.37, 3.19, 1.92], [10.9, 1.22, 5.43], [6.44, 7.91, 7.59], [3.62, 7.76, 3.21], [4.48, 2.24, 3.43], [1.88, 7.19, 5.5]]}}, "density": {"method": "The volume that VASP's r²SCAN+rVV10 gave after the learned potential's quench.", "known_error": "It was 4% from the measured density (root mean square) in 45 oxide glasses and dense films.", "g_per_cm3": 5.14}, "thermal_conductivity": {"method": "Calculated by the harmonic theory of Allen and Feldman, in r²SCAN+rVV10 without spin, by our plane-wave PAW DFT code. That relaxed the cell's atoms again at its volume, to 0.003 eV/Å, and found its force constants by perturbation theory, at 500 eV and Γ. They were interpolated to 4×4×4 wavevectors, with the long-ranged forces of the Born charges. A mode's diffusivity sums its couplings to the others by the heat flux, and we gave that sum's delta function a Gaussian's standard deviation of 1.2 meV, which is four spacings of the lower half of the modes. The modes have Bose–Einstein statistics, and the structure is frozen at every temperature. Anharmonicity, the long free paths of sound waves, any electrons' heat and a film's interfaces are left out.", "known_error": "It usually reads low, and it failed its check on films. For about 55 bulk oxide glasses at room temperature, it gave a median 0.8 of the measured value, and 0.65 to 1.1 for eight in ten. About a quarter of those were measured as diffusivities, which we multiplied by our own heat capacities. For 19 oxide and nitride films the median was 0.8 too, but that range was 0.5 to 1.6, and it predicted the changes between one laboratory's films no better than assuming none. In–Zn and In–Ga–Zn oxides read 0.45 to 0.75, and no oxide of Hf or Zr could be checked. Other temperatures are nearly unchecked, and the cold values can be much lower still, as Si₃N₄'s was at 100 K.", "at_300_k_w_per_m_k": 0.704, "along_x_y_and_z_at_300_k_w_per_m_k": [0.701, 0.682, 0.728], "by_temperature_w_per_m_k": {"100 K": 0.392, "150 K": 0.518, "200 K": 0.603, "250 K": 0.662, "300 K": 0.704, "400 K": 0.755, "500 K": 0.784, "600 K": 0.802}}, "dielectric_response": {"method": "Perturbation theory in r²SCAN+rVV10 by our DFT code, on a shifted 2×2×2 mesh, with the ions' part from the harmonic modes at Γ. One soft mode can dominate that part in a cell.", "known_error": "These weren't themselves checked against measurements. In 356 oxide cells both constants were a median 2% above those of a method in VASP, whose static constant erred by about 25% against measured oxides. That one was 1.6 to 1.8 times too high for five of nine films with much La or Zr, and only 0.4 to 0.6 of the four highest measured constants, those of Nb₂O₅, SrTa₂O₆, LaLuO₃ and a bismuth borate.", "electronic_dielectric_constant": 3.55, "static_dielectric_constant": 10.7, "mean_born_charges_e": {"O": -1.92, "Si": 3.35, "Sn": 3.97, "Zn": 2.21}}, "run_times": ["r²SCAN+rVV10 relaxation, perturbation theory with a field and Allen–Feldman sums in our DFT code (103 atoms): 702 s on 16 vCPUs (AMD EPYC)."]}